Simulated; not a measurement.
{"material": "Ti(0001) on IrO₂(110) (rutile structure)", "family": "metal films on ceramics with which they would react", "design": {"metal": "Ti(0001)", "substrate": "IrO2(110)"}, "interface": "Ti(0001) on IrO₂(110) (rutile structure)", "metal_structure": "hcp", "model": "A clean film on a clean face, at 0 K. It is strained to a common cell with at least six of its atoms to a layer, and never to a smaller one or a multiple of that, even where the two lattices match, so it usually meets the face at many different sites. The work of adhesion is the work to part them, or twice the metal's surface energy if that is less. The contact angle follows from it by the Young–Dupré equation.", "method": "r²SCAN+rVV10 with PAW at 450 eV, in the DFT code. The learned potential PET-MAD searched for the face's reconstruction and the film's placing, and DFT relaxed the lowest that it found, with the ceramic's lower half held and the film's outer layers rigid. There is no dipole correction. Each material's crystal and surface energy, and an insulator's band edges, were calculated once beforehand, and aren't among this design's timed runs.", "check_against_measurements": {"summary": "This method failed its check. On 45 pairs that would react, changes in the work of adhesion were 1.3 J/m² from those of liquid drops, mostly read at second hand, where 0.45 was allowed and predicting none gives 0.94. Under half of the large changes had the right sign. The drops' works were divided by 0.78, for temperature. A real drop lies on the products of its reaction, while this film lies on the unreacted crystal. The angle was not scored, and the height and any barrier are unchecked.", "properties": {}}, "known_limit": "The work to part is the strained film's, while the metal's surface energy is the unstrained one. The contact angle, the cap on the work of adhesion and any interface energy therefore mix the two, and may be biased where the strain changes the film's area by over 5%, as it does in this cell. The size of that bias wasn't calculated. There is no Hubbard U, and no spin unless the metal is a magnet, so the oxide's metal ions at the cut face may be poorly described.", "work_of_adhesion_J_per_m2": 4.81, "work_to_part_J_per_m2": 6.0, "work_to_part_before_sides_relax_J_per_m2": 7.67, "work_to_part_by_PET_MAD_J_per_m2": 5.78, "given_back_as_sides_relax_J_per_m2": {"film": 0.62, "ceramic": 1.05}, "contact_angle_degrees": 0, "metal_surface_energy_J_per_m2": 2.4, "ceramic_surface_energy_mean_of_both_faces_J_per_m2": 2.08, "first_layer_above_highest_ceramic_atom_angstrom": 0.83, "first_layer_to_nearest_ceramic_atom": {"Ti–O": {"least_angstrom": 1.86, "mean_angstrom": 2.04, "film_atoms": 15, "film_atoms_near_the_least": 14, "near_means_within_angstrom": 0.35}, "Ti–Ir": {"least_angstrom": 2.39, "mean_angstrom": 2.66, "film_atoms": 15, "film_atoms_near_the_least": 12, "near_means_within_angstrom": 0.35}}, "in_the_top_angstrom_of_a_cell_of_the_bare_face": "1 O", "area_angstrom2": 119.9, "film_principal_strains": [0.0578, 0.0178], "angle_as_laid_between_film_shortest_in_plane_bond_and_face_shortest_repeat_degrees": 16.0, "k_mesh": [3, 2, 1], "crystals": ["IrO₂ is indexed in P42/mnm, with a = 4.473 Å, c = 3.159 Å, as DFT relaxed it. It started from the Crystallography Open Database's entry 2101854, which PET-MAD relaxed first."], "structure_relaxed_by_PET_MAD": {"cell_angstrom": [[-6.326, 6.318, 0.0], [-6.326, -12.636, 0.0], [0.0, 0.0, 27.795]], "elements": ["O", "O", "O", "O", "O", "O", "O", "O", "O", "O", "O", "O", "O", "O", "O", "O", "O", "O", "Ir", "Ir", "Ir", "Ir", "Ir", "Ir", "Ir", "Ir", "Ir", "Ir", "Ir", "Ir", "O", "O", "O", "O", "O", "O", "O", "O", "O", "O", "O", "O", "O", "O", "O", "O", "O", "O", "O", "O", "O", "O", "O", "O", "Ir", "Ir", "Ir", "Ir", "Ir", "Ir", "Ir", "Ir", "Ir", "Ir", "Ir", "Ir", "O", "O", "O", "O", "O", "O", "O", "O", "O", "O", "O", "O", "O", "O", "O", "O", "O", "O", "O", "O", "O", "O", "O", "O", "Ir", "Ir", "Ir", "Ir", "Ir", "Ir", "Ir", "Ir", "Ir", "Ir", "Ir", "Ir", "O", "O", "O", "O", "O", "O", "Ti", "Ti", "Ti", "Ti", "Ti", "Ti", "Ti", "Ti", "Ti", "Ti", "Ti", "Ti", "Ti", "Ti", "Ti", "Ti", "Ti", "Ti", "Ti", "Ti", "Ti", "Ti", "Ti", "Ti", "Ti", "Ti", "Ti", "Ti", "Ti", "Ti", "Ti", "Ti", "Ti", "Ti", "Ti", "Ti", "Ti", "Ti", "Ti", "Ti", "Ti", "Ti", "Ti", "Ti", "Ti", "Ti", "Ti", "Ti", "Ti", "Ti", "Ti", "Ti", "Ti", "Ti", "Ti", "Ti", "Ti", "Ti", "Ti", "Ti"], "positions_angstrom": [[-9.486, -9.477, 5.5], [-9.486, -6.317, 5.5], [-9.486, -3.158, 5.5], [-3.16, 0.001, 5.5], [-9.486, 0.001, 5.5], [-3.16, -3.158, 5.5], [-5.11, 4.739, 6.649], [-11.436, -4.738, 6.649], [-5.11, -7.897, 6.649], [-5.11, 1.58, 6.649], [-5.11, -4.738, 6.649], [-5.11, -1.579, 6.649], [-7.527, -7.897, 6.635], [-7.527, -4.738, 6.635], [-7.527, -1.579, 6.635], [-7.527, -11.056, 6.635], [-7.527, 1.58, 6.635], [-1.201, -1.579, 6.635], [-6.318, -9.477, 6.73], [-6.318, -6.318, 6.73], [-6.318, -3.158, 6.73], [-12.644, -6.318, 6.73], [-6.318, 0.001, 6.73], [-6.318, 3.16, 6.73], [-9.482, -7.897, 6.664], [-9.482, -4.738, 6.664], [-9.482, -1.579, 6.664], [-3.156, 1.58, 6.664], [-3.156, -4.738, 6.664], [-3.156, -1.579, 6.664], [-9.482, -9.477, 7.898], [-9.482, -6.318, 7.898], [-9.482, -3.159, 7.898], [-3.156, 0.0, 7.898], [-9.482, 0.0, 7.898], [-3.156, -3.159, 7.898], [-6.364, -9.478, 8.64], [-6.364, -6.318, 8.64], [-6.364, -3.159, 8.64], [-0.038, -0.0, 8.64], [-6.364, -0.0, 8.64], [-6.364, 3.159, 8.64], [-8.279, -7.898, 9.856], [-8.279, -4.739, 9.856], [-8.279, -1.58, 9.856], [-1.953, 1.58, 9.856], [-8.279, 1.58, 9.856], [-1.953, -1.58, 9.856], [-10.699, -7.898, 9.856], [-10.699, -4.739, 9.856], [-4.373, -7.898, 9.856], [-4.373, 1.58, 9.856], [-4.373, -4.739, 9.856], [-4.373, -1.58, 9.856], [-3.163, 3.159, 9.856], [-9.489, -6.318, 9.856], [-9.489, -3.159, 9.856], [-3.163, 0.0, 9.856], [-3.163, -6.318, 9.856], [-3.163, -3.159, 9.856], [-6.326, -7.898, 9.856], [-6.326, -4.739, 9.856], [-6.326, -1.58, 9.856], [-6.326, -11.057, 9.856], [-6.326, 1.58, 9.856], [-6.326, 4.739, 9.856], [-6.308, -9.484, 11.053], [-6.334, -6.312, 11.061], [-6.339, -3.138, 11.094], [-12.621, -6.338, 11.093], [-6.318, 0.007, 11.129], [-6.316, 3.157, 11.131], [-3.35, 3.178, 11.826], [-9.553, -6.298, 11.862], [-9.423, -3.192, 11.86], [-3.316, -0.005, 11.834], [-2.963, -6.351, 11.811], [-3.044, -3.139, 11.821], [-5.112, 4.825, 13.512], [-11.444, -4.677, 13.162], [-5.095, -7.918, 12.932], [-5.122, 1.6, 13.525], [-5.046, -4.79, 12.958], [-5.122, -1.645, 13.312], [-7.543, -7.892, 12.983], [-7.509, -4.807, 13.167], [-7.536, -1.669, 13.566], [-7.594, -11.014, 12.941], [-7.517, 1.593, 13.465], [-1.206, -1.504, 13.301], [-6.361, -9.452, 13.081], [-6.274, -6.357, 13.1], [-6.286, -3.261, 13.188], [-0.023, 0.101, 13.186], [-6.342, -0.042, 13.39], [-6.322, 3.216, 13.341], [-9.492, -7.881, 13.052], [-9.478, -4.742, 13.114], [-9.472, -1.611, 13.038], [-3.228, 1.594, 12.997], [-3.086, -4.75, 12.968], [-3.16, -1.573, 13.056], [-2.924, 3.136, 14.437], [-9.017, -6.404, 14.457], [-9.996, -3.052, 14.491], [-3.254, 0.045, 14.433], [-3.354, -6.286, 14.343], [-3.015, -3.219, 14.388], [-10.963, -9.419, 15.398], [-12.882, -7.451, 15.274], [-13.965, -10.157, 15.435], [-14.506, -12.929, 15.511], [-15.227, -15.788, 16.013], [-16.482, -19.157, 15.945], [-14.438, -4.845, 15.023], [-15.827, -7.973, 15.54], [-17.12, -10.966, 15.055], [-17.492, -13.981, 14.987], [-17.932, -16.934, 15.141], [-11.386, -12.14, 15.441], [-18.782, -8.505, 15.316], [-20.052, -11.511, 15.14], [-20.358, -14.428, 15.036], [-11.349, -7.77, 17.81], [-13.109, -5.459, 17.528], [-14.14, -8.362, 17.67], [-15.098, -11.255, 17.696], [-15.927, -14.062, 17.738], [-16.675, -17.209, 17.821], [-15.368, -3.201, 17.662], [-16.109, -6.094, 17.765], [-17.072, -9.057, 17.704], [-18.068, -12.288, 17.512], [-18.751, -15.197, 17.482], [-12.107, -10.549, 17.665], [-12.883, -13.422, 17.703], [-13.348, -16.364, 17.742], [-20.791, -12.915, 17.728], [-10.798, -9.263, 19.982], [-12.907, -7.157, 19.982], [-13.75, -10.105, 19.982], [-14.594, -13.054, 19.982], [-15.437, -16.002, 19.982], [-16.281, -18.951, 19.982], [-15.016, -5.051, 19.982], [-15.859, -7.999, 19.982], [-16.702, -10.948, 19.982], [-17.546, -13.896, 19.982], [-18.389, -16.845, 19.982], [-11.642, -12.211, 19.982], [-18.811, -8.842, 19.982], [-19.655, -11.79, 19.982], [-20.498, -14.739, 19.982], [-11.22, -7.578, 22.295], [-13.329, -5.472, 22.295], [-14.172, -8.42, 22.295], [-15.016, -11.369, 22.295], [-15.859, -14.318, 22.295], [-16.702, -17.266, 22.295], [-15.437, -3.366, 22.295], [-16.281, -6.314, 22.295], [-17.124, -9.263, 22.295], [-17.968, -12.211, 22.295], [-18.811, -15.16, 22.295], [-12.063, -10.526, 22.295], [-12.907, -13.475, 22.295], [-13.75, -16.424, 22.295], [-20.92, -13.054, 22.295]]}, "structure_relaxed_by_DFT": {"cell_angstrom": [[-6.326, 6.318, 0.0], [-6.326, -12.636, 0.0], [0.0, 0.0, 27.795]], "elements": ["O", "O", "O", "O", "O", "O", "O", "O", "O", "O", "O", "O", "O", "O", "O", "O", "O", "O", "Ir", "Ir", "Ir", "Ir", "Ir", "Ir", "Ir", "Ir", "Ir", "Ir", "Ir", "Ir", "O", "O", "O", "O", "O", "O", "O", "O", "O", "O", "O", "O", "O", "O", "O", "O", "O", "O", "O", "O", "O", "O", "O", "O", "Ir", "Ir", "Ir", "Ir", "Ir", "Ir", "Ir", "Ir", "Ir", "Ir", "Ir", "Ir", "O", "O", "O", "O", "O", "O", "O", "O", "O", "O", "O", "O", "O", "O", "O", "O", "O", "O", "O", "O", "O", "O", "O", "O", "Ir", "Ir", "Ir", "Ir", "Ir", "Ir", "Ir", "Ir", "Ir", "Ir", "Ir", "Ir", "O", "O", "O", "O", "O", "O", "Ti", "Ti", "Ti", "Ti", "Ti", "Ti", "Ti", "Ti", "Ti", "Ti", "Ti", "Ti", "Ti", "Ti", "Ti", "Ti", "Ti", "Ti", "Ti", "Ti", "Ti", "Ti", "Ti", "Ti", "Ti", "Ti", "Ti", "Ti", "Ti", "Ti", "Ti", "Ti", "Ti", "Ti", "Ti", "Ti", "Ti", "Ti", "Ti", "Ti", "Ti", "Ti", "Ti", "Ti", "Ti", "Ti", "Ti", "Ti", "Ti", "Ti", "Ti", "Ti", "Ti", "Ti", "Ti", "Ti", "Ti", "Ti", "Ti", "Ti"], "positions_angstrom": [[-9.486, -9.477, 5.5], [-9.486, -6.317, 5.5], [-9.486, -3.158, 5.5], [-3.16, 0.001, 5.5], [-9.486, 0.001, 5.5], [-3.16, -3.158, 5.5], [-5.11, 4.739, 6.649], [-11.436, -4.738, 6.649], [-5.11, -7.897, 6.649], [-5.11, 1.58, 6.649], [-5.11, -4.738, 6.649], [-5.11, -1.579, 6.649], [-7.527, -7.897, 6.635], [-7.527, -4.738, 6.635], [-7.527, -1.579, 6.635], [-7.527, -11.056, 6.635], [-7.527, 1.58, 6.635], [-1.201, -1.579, 6.635], [-6.318, -9.477, 6.73], [-6.318, -6.318, 6.73], [-6.318, -3.158, 6.73], [-12.644, -6.318, 6.73], [-6.318, 0.001, 6.73], [-6.318, 3.16, 6.73], [-9.482, -7.897, 6.664], [-9.482, -4.738, 6.664], [-9.482, -1.579, 6.664], [-3.156, 1.58, 6.664], [-3.156, -4.738, 6.664], [-3.156, -1.579, 6.664], [-9.482, -9.477, 7.898], [-9.482, -6.318, 7.898], [-9.482, -3.159, 7.898], [-3.156, 0.0, 7.898], [-9.482, 0.0, 7.898], [-3.156, -3.159, 7.898], [-6.364, -9.478, 8.64], [-6.364, -6.318, 8.64], [-6.364, -3.159, 8.64], [-0.038, -0.0, 8.64], [-6.364, -0.0, 8.64], [-6.364, 3.159, 8.64], [-8.279, -7.898, 9.856], [-8.279, -4.739, 9.856], [-8.279, -1.58, 9.856], [-1.953, 1.58, 9.856], [-8.279, 1.58, 9.856], [-1.953, -1.58, 9.856], [-10.699, -7.898, 9.856], [-10.699, -4.739, 9.856], [-4.373, -7.898, 9.856], [-4.373, 1.58, 9.856], [-4.373, -4.739, 9.856], [-4.373, -1.58, 9.856], [-3.163, 3.159, 9.856], [-9.489, -6.318, 9.856], [-9.489, -3.159, 9.856], [-3.163, 0.0, 9.856], [-3.163, -6.318, 9.856], [-3.163, -3.159, 9.856], [-6.326, -7.898, 9.856], [-6.326, -4.739, 9.856], [-6.326, -1.58, 9.856], [-6.326, -11.057, 9.856], [-6.326, 1.58, 9.856], [-6.326, 4.739, 9.856], [-6.297, -9.479, 11.052], [-6.317, -6.312, 11.061], [-6.352, -3.139, 11.082], [-12.603, -6.338, 11.078], [-6.34, 0.001, 11.114], [-6.315, 3.154, 11.112], [-3.387, 3.183, 11.837], [-9.514, -6.306, 11.864], [-9.449, -3.195, 11.848], [-3.394, 0.009, 11.826], [-2.953, -6.354, 11.801], [-2.982, -3.14, 11.805], [-5.141, 4.854, 13.488], [-11.449, -4.666, 13.15], [-5.102, -7.91, 12.968], [-5.13, 1.592, 13.57], [-5.058, -4.813, 12.987], [-5.13, -1.672, 13.341], [-7.55, -7.908, 13.015], [-7.517, -4.824, 13.183], [-7.519, -1.69, 13.526], [-7.588, -10.99, 12.905], [-7.505, 1.598, 13.447], [-1.193, -1.488, 13.257], [-6.356, -9.444, 13.085], [-6.296, -6.374, 13.105], [-6.294, -3.292, 13.163], [-0.028, 0.128, 13.147], [-6.345, -0.053, 13.384], [-6.319, 3.223, 13.312], [-9.499, -7.888, 13.068], [-9.484, -4.743, 13.086], [-9.474, -1.607, 13.023], [-3.245, 1.597, 12.996], [-3.076, -4.759, 12.942], [-3.164, -1.57, 13.025], [-2.862, 3.146, 14.48], [-9.01, -6.357, 14.376], [-9.994, -3.088, 14.388], [-3.252, 0.02, 14.459], [-3.412, -6.298, 14.304], [-3.03, -3.215, 14.34], [-10.973, -9.476, 15.324], [-12.844, -7.512, 15.205], [-13.965, -10.176, 15.389], [-14.591, -12.909, 15.508], [-15.171, -15.72, 15.865], [-16.433, -19.229, 15.858], [-14.298, -4.876, 14.925], [-15.795, -8.006, 15.501], [-17.227, -10.947, 15.008], [-17.566, -13.961, 15.03], [-17.901, -16.935, 15.137], [-11.414, -12.147, 15.44], [-18.776, -8.448, 15.247], [-20.049, -11.541, 15.173], [-20.24, -14.459, 15.056], [-11.345, -7.758, 17.712], [-13.114, -5.463, 17.495], [-14.138, -8.364, 17.637], [-15.101, -11.236, 17.647], [-15.947, -14.129, 17.706], [-16.586, -17.228, 17.701], [-15.382, -3.248, 17.597], [-16.138, -6.151, 17.724], [-17.119, -9.028, 17.606], [-18.045, -12.271, 17.516], [-18.76, -15.213, 17.49], [-12.107, -10.526, 17.612], [-12.928, -13.412, 17.637], [-13.39, -16.313, 17.665], [-20.782, -13.019, 17.679], [-10.806, -9.27, 19.896], [-12.915, -7.164, 19.896], [-13.758, -10.113, 19.896], [-14.602, -13.061, 19.896], [-15.445, -16.01, 19.896], [-16.289, -18.958, 19.896], [-15.023, -5.058, 19.896], [-15.867, -8.007, 19.896], [-16.71, -10.955, 19.896], [-17.554, -13.904, 19.896], [-18.397, -16.852, 19.896], [-11.65, -12.219, 19.896], [-18.819, -8.849, 19.896], [-19.662, -11.798, 19.896], [-20.506, -14.746, 19.896], [-11.228, -7.586, 22.209], [-13.336, -5.479, 22.209], [-14.18, -8.428, 22.209], [-15.023, -11.376, 22.209], [-15.867, -14.325, 22.209], [-16.71, -17.274, 22.209], [-15.445, -3.373, 22.209], [-16.288, -6.322, 22.209], [-17.132, -9.27, 22.209], [-17.975, -12.219, 22.209], [-18.819, -15.167, 22.209], [-12.071, -10.534, 22.209], [-12.915, -13.482, 22.209], [-13.758, -16.431, 22.209], [-20.928, -13.061, 22.209]]}, "work_of_adhesion_is_capped": "The calculated work to part is larger than the metal's own work of cohesion, so the work of adhesion is the latter. The work to part is the interface's, and a margin of under about 0.1 J/m² doesn't settle which would break first.", "notes_on_the_results": {"warnings": ["The ceramic's top, from which the height is taken, is at its highest O, and 0.27 Å above the bare face's. Of the atoms in its outer 1 Å, 11 of 12 O have risen by 0.13 to 0.48 Å and 2 of 2 Ir have risen by 0.33 to 0.41 Å. The rest have kept their heights within 0.1 Å.", "The ceramic itself would cleave for less than the work of adhesion, at 4.15 J/m².", "By PET-MAD's energies of known phases, these two would react, by 1.89 eV an atom. This is their contact before any new phase has grown."]}, "run_times": ["search of a film's placings with PET-MAD (168 atoms): 195 s on 16 vCPUs (AMD EPYC).", "r²SCAN+rVV10 relaxation of a slab, 5 runs (60 to 168 atoms): 51 to 1,227 s each on 16 vCPUs (AMD EPYC, Intel Xeon)."]}